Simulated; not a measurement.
{"formula": "ZnIn2SnP4", "space_group": "I-42m", "property": "band gap under pressure", "method": {"name": "r²SCAN, from cells of slightly less and more volume with the shape and atoms relaxed, at 0 K", "program": "dft", "known_error": "In our tests of r²SCAN on nine mostly stiff crystals without moments, the gap's dE/d ln V was on average 1.0 eV from the measured one and its dE/dP 7 meV per GPa, though a soft crystal's error per GPa can be many times that."}, "notes": ["The slopes leave out spin–orbit coupling, which can change them."], "structure": {"cell": {"a": 5.775, "c": 11.588}, "sites": [["Zn", "2a", 0, 0, 0], ["In", "4d", 0, 0.5, 0.25], ["Sn", "2b", 0, 0, 0.5], ["P", "8i", 0.2401, 0.2401, 0.1189]], "relaxed_in": "r²SCAN", "starting_structure": "a calculated one, made by putting other elements into a structure from the Materials Project or the Crystallography Open Database and relaxing it with the learned potential PET-OMat"}, "values": {"gap_slope_with_pressure_meV_per_GPa": 69.9, "gap_slope_with_log_volume_eV": -4.94, "least_direct_gap_slope_with_log_volume_eV": -4.94, "hydrostatic_bulk_modulus_GPa": 70.6}, "ground_state": {"method": "r²SCAN", "program": "dft", "energy_above_hull_meV_per_atom": 8, "band_gap_eV": 1.08, "band_gap_with_spin_orbit_eV": 1.05, "magnetic_order": "none"}, "notes_on_the_results": {"notes": ["With 2% less and more volume (steps of 0.02 in ln V), and the shape and atoms relaxed, the pressure changes by +1.48 and −1.35 GPa, which is a bulk modulus of 70.6 GPa. Each 1% of volume changes a by 0.34% and c by 0.31%.", "The r²SCAN gap changes by +98 meV when squeezed and by −100 meV when stretched, so dE/d ln V is −4.94 eV and dE/dP is 69.9 meV per GPa.", "The gap stays direct, so the least direct gap has nearly the same slope.", "The remaining notes are on the crystal's structure and ground state.", "At its size, the gap in r²SCAN is typically 20 to 40% too narrow, by our tests, and can be under half the real one."]}, "run_times": {"this_property": ["r²SCAN relaxation in a fixed cell, 5 runs (8 atoms, 200 k-points): from 11 s (1 step) to 27 s (4 steps) on 4 vCPUs (AMD EPYC), summing to 85 s.", "r²SCAN single point with band energies, 3 runs (8 atoms, bands at 37 k-points): from 10 s (75 k-points) to 12 s (147 k-points) on 4 vCPUs (AMD EPYC), summing to 32 s.", "Together these used 7.8 vCPU-minutes."]}}